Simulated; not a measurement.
{"formula": "SrPuN2", "space_group": "R-3m", "property": "magnetic ground state among collinear orders", "method": {"name": "r²SCAN", "program": "dft", "known_error": "On compounds of Ce, Yb and the actinides in our tests, it told rightly whether a magnet has a net moment or is an antiferromagnet in 29 of 41, and gave moments to 30 of 43 that have no magnetic order."}, "notes": ["The moments are spins alone, and a site's is that within a sphere whose radius is about 0.4 of its atom's shortest bond.", "The values with spin–orbit coupling rest on a further run, with no atom moved and the spins started along c. All the others leave it out. A small change in an actinide's spin doesn't show that the coupling matters little.", "A partly filled 5f shell has several states in r²SCAN, and a calculation can end in one that is up to 0.1 eV per atom above the lowest, with another gap and another ranking of the magnetic orders.", "The moments on plutonium are the spins alone, without the orbital moment, which opposes the spin and is usually as large or larger. The real moments on plutonium, and their order, may be quite different, or they may vanish.", "r²SCAN puts the filled 5f levels of plutonium too high and the empty ones too low, so the real gap may be much wider than r²SCAN's.", "The ground state's two gaps alone don't show whether spin–orbit coupling has inverted the bands.", "With spin–orbit coupling a gap in r²SCAN is usually too narrow, unless the bands are inverted, so it needn't be nearer the real one than the gap without."], "caution": "Some of these results are doubtful; see the notes after them.", "values": {"magnetic_order": "ferromagnetic", "kind_of_order_is_decided_in_this_method": true, "net_moment_μB_per_formula_unit": 4.0, "magnetisation_T": 0.71, "site_moments_μB": {"Pu": 3.78, "N": -0.2}, "with_spin_orbit": {"sizes_of_spin_moments_μB": {"Pu": 3.57, "N": 0.17}, "net_spin_moment_μB_per_formula_unit": 3.85}, "without_it_on_the_same_k_points": {"sizes_of_spin_moments_μB": {"Pu": 3.78, "N": 0.2}, "net_spin_moment_μB_per_formula_unit": 4.0}, "list_of_orders": [{"order": "parallel spins", "energy_meV_per_magnetic_atom": 0}, {"order": "spins opposed in none of the Pu–Pu pairs at 3.59 Å and half at 6.26 Å", "energy_meV_per_magnetic_atom": 2.8}, {"order": "spins opposed in none of the Pu–Pu pairs at 3.59 Å and all at 6.26 Å", "energy_meV_per_magnetic_atom": 5.4}, {"order": "spins opposed in 1/3 of the Pu–Pu pairs at 3.59 Å and 1/6 at 6.26 Å", "energy_meV_per_magnetic_atom": 66}]}, "structure": {"cell": {"a": 3.592, "c": 17.732}, "sites": [["Sr", "3a", 0, 0, 0], ["Pu", "3b", 0, 0, 0.5], ["N", "6c", 0, 0, 0.2336]], "relaxed_in": "r²SCAN", "starting_structure": "a calculated one from the Alexandria database"}, "ground_state": {"method": "r²SCAN", "program": "dft", "energy_above_hull_meV_per_atom": 0}, "notes_on_the_results": {"notes": ["By their coarse meshes of k-points, the list's energies can be several meV off.", "This is the lowest state found from eight collinear starts. The list's distances and energies, per Pu, are from rougher runs with fewer k-points, on the structure relaxed from parallel spins. With the full k-points, and relaxed only where that promised a gain, the best other state of short period (spins opposed in none of the pairs at 3.59 Å and all at 6.26 Å) lies 5.5 meV per Pu higher. An order that turns over less often, as with two layers up and two down, or unevenly, as with one spin in four, lies closer to parallel spins, at +2.8 meV per Pu with the full k-points, but isn't counted as the best other state. The gap depends on the magnetic order: on the k-points of the final runs in r²SCAN, an order with opposed spins at +5.5 meV per Pu has a gap about 0.4 eV wider than the given order's. The list leaves out further states, from +126 up.", "A run with spin–orbit coupling can settle in several states, so it was started both afresh and from the saved density of a run without the coupling. The start from the density gives the values with the coupling, since it ended 169 meV per Pu atom below the fresh start, which had no gap, or one under 0.05 eV. These starts can't rule out a still lower state. Each run that read the density was on the DFT code, and its time includes a repeat of the run that saved it."]}}